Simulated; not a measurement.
{"material": "amorphous Ta₀.₉Hf₀.₁O₂.₄₅ on Ge", "family": "amorphous insulators on silicon, germanium and other cubic channels", "design": {"channel": "Ge", "host": "Ta", "guest": "Hf", "share": 0.1, "nitrogen": 0}, "what": "one periodic stack of amorphous Ta₀.₉Hf₀.₁O₂.₄₅ and Ge(001), with two interfaces", "formula": "Hf3Ta30Ge88O97", "method": "A stack is periodic, with two abrupt interfaces on Ge(001), and has no native oxide, interlayer, hydrogen or fixed charge. The insulator has just enough extra anions to take the electrons of the faces' cut bonds. The insulator was melted and quenched between the faces by the learned potential PET-MAD, with every mass set to 25 u, under restraints that keep the channel whole, its back bonds free of anions, the anions apart and the film unpolarised. Then r²SCAN relaxed it for up to about eight steps at one k-point, with the channel's inner planes held, and lined up the two sides by the potentials at their atoms. The insulator's edges are medians over 6 cells of the glass alone, which PET-MAD quenched and r²SCAN relaxed. They are from PBE0 with 1/ε∞ of exact exchange, in one snapshot of PET-MAD's zero-point and 300 K vibrations. The channel's edges are HSE06's at r²SCAN's lattice, with the valence edge raised as spin–orbit coupling raises r²SCAN's. The code is our DFT code, but for the channel's lattice and spin–orbit shift and the glass's ε∞, which are VASP's.", "check_against_measurements": {"summary": "This method failed its check, against internal photoemission from one group on 12 channels and photoemission from seven groups on silicon. Between channels, a change in the insulator's conduction edge over the channel's valence edge was 0.68 eV off (root mean square), where 0.5 was allowed and predicting no change gives 0.70. A change of insulator was 0.69 eV off for electrons, against 0.64, and 0.87 for holes, against 0.92. Without silica, both were about twice as far off as predicting no change. Against internal photoemission, the conduction edges of insulators other than silica lay 0.5 eV too low on silicon, on average, and 0.5 eV too high on germanium. Barriers for holes were 0.7 eV too high on average, and Al₂O₃'s and HfO₂'s on silicon 0.9 to 2.3 eV too high. Nine of the alloy channels weren't compared, SiGe among them. The channel's gap, which the barrier for electrons subtracts, is unchecked, as are the density, the permittivity and the bonds.", "properties": {}}, "caveats": ["The potential feels no long-range field, and it sets where the ions near the interface end up, and so the interface's dipole. Melting eight pairs again in r²SCAN moved their mean barriers by up to 0.7 eV, and the standard errors leave that out.", "A stack has a gap if r²SCAN gives it over 0.3 eV at its one k-point. The others are averaged in, and the mean is unsound if they are the majority.", "By our own rule, a cell is partly crystallised if its cations' strongest Bragg peak is over half a perfect crystal's. Glassy ones have 0.15 to 0.4 of it, and some lie between.", "The hybrid's gaps of these glasses can miss those of real films by about 2 eV either way. Silica's is 9.9 eV against a measured 8.9 (Afanas'ev and Stesmans, 2000)."], "this_stack": {"electron_barrier_ev": 1.27, "hole_barrier_ev": 3.734, "r2scan_gap_at_one_k_point_ev": 0.697}, "mean_of_all_stacks": {"electron_barrier_ev": 1.571, "hole_barrier_ev": 3.436, "percent_with_a_gap": 100.0}, "partly_crystallised": false, "strongest_bragg_peak_of_the_cations": 0.283, "mean_atom_of_the_channel_faces": {"bonds_to_insulator_anions": 2.062, "bonds_to_insulator_cations": 0.0, "bonds_along_the_face": 0.0, "share_with_under_four_bonds": 0.0}, "largest_force_left_ev_angstrom": 0.103, "quench_ps": 13.8, "structure_from_learned_potential": {"lattice_angstrom": [[11.361, 0.0, 0.0], [0.0, 11.361, 0.0], [0.0, 0.0, 31.689]], "sites_fractional": [["Ge", 0.9635, 0.9852, 0.4475], ["Ge", 0.2524, 0.287, 0.4467], ["Ge", 0.0242, 0.5174, 0.4498], ["Ge", 0.2245, 0.7327, 0.4501], ["Ge", 0.5064, 0.0364, 0.4512], ["Ge", 0.7317, 0.2216, 0.4477], ["Ge", 0.4694, 0.4849, 0.4532], ["Ge", 0.7672, 0.7743, 0.44], ["Ge", 0.1241, 0.3891, 0.3986], ["Ge", 0.3662, 0.1389, 0.4053], ["Ge", 0.1193, 0.8794, 0.4065], ["Ge", 0.3696, 0.6264, 0.4053], ["Ge", 0.6209, 0.3775, 0.409], ["Ge", 0.8652, 0.1217, 0.3992], ["Ge", 0.6142, 0.8864, 0.4042], ["Ge", 0.8799, 0.6234, 0.4037], ["Ge", 0.9993, 0.2507, 0.3591], ["Ge", 0.2489, 0.0017, 0.3614], ["Ge", 0.0021, 0.7511, 0.3592], ["Ge", 0.2538, 0.506, 0.3566], ["Ge", 0.5008, 0.2537, 0.3603], ["Ge", 0.7437, 0.9968, 0.3565], ["Ge", 0.4973, 0.7505, 0.3608], ["Ge", 0.7485, 0.4983, 0.3614], ["Ge", 0.125, 0.125, 0.3137], ["Ge", 0.375, 0.375, 0.3137], ["Ge", 0.125, 0.625, 0.3137], ["Ge", 0.375, 0.875, 0.3137], ["Ge", 0.625, 0.125, 0.3137], ["Ge", 0.875, 0.375, 0.3137], ["Ge", 0.625, 0.625, 0.3137], ["Ge", 0.875, 0.875, 0.3137], ["Ge", 0.0, 0.0, 0.2689], ["Ge", 0.25, 0.25, 0.2689], ["Ge", 0.0, 0.5, 0.2689], ["Ge", 0.25, 0.75, 0.2689], ["Ge", 0.5, 0.0, 0.2689], ["Ge", 0.75, 0.25, 0.2689], ["Ge", 0.5, 0.5, 0.2689], ["Ge", 0.75, 0.75, 0.2689], ["Ge", 0.125, 0.375, 0.2241], ["Ge", 0.375, 0.125, 0.2241], ["Ge", 0.125, 0.875, 0.2241], ["Ge", 0.375, 0.625, 0.2241], ["Ge", 0.625, 0.375, 0.2241], ["Ge", 0.875, 0.125, 0.2241], ["Ge", 0.625, 0.875, 0.2241], ["Ge", 0.875, 0.625, 0.2241], ["Ge", 0.0, 0.25, 0.1793], ["Ge", 0.25, 0.0, 0.1793], ["Ge", 0.0, 0.75, 0.1793], ["Ge", 0.25, 0.5, 0.1793], ["Ge", 0.5, 0.25, 0.1793], ["Ge", 0.75, 0.0, 0.1793], ["Ge", 0.5, 0.75, 0.1793], ["Ge", 0.75, 0.5, 0.1793], ["Ge", 0.125, 0.125, 0.1344], ["Ge", 0.375, 0.375, 0.1344], ["Ge", 0.125, 0.625, 0.1344], ["Ge", 0.375, 0.875, 0.1344], ["Ge", 0.625, 0.125, 0.1344], ["Ge", 0.875, 0.375, 0.1344], ["Ge", 0.625, 0.625, 0.1344], ["Ge", 0.875, 0.875, 0.1344], ["Ge", 0.9961, 0.9966, 0.0903], ["Ge", 0.2565, 0.2456, 0.0922], ["Ge", 0.9978, 0.4968, 0.0905], ["Ge", 0.2533, 0.7482, 0.0913], ["Ge", 0.5051, 0.0006, 0.0855], ["Ge", 0.7479, 0.2513, 0.0885], ["Ge", 0.5052, 0.4947, 0.0926], ["Ge", 0.7558, 0.7481, 0.0862], ["Ge", 0.1273, 0.3657, 0.0519], ["Ge", 0.3746, 0.1344, 0.0419], ["Ge", 0.1127, 0.8558, 0.049], ["Ge", 0.3853, 0.6247, 0.0504], ["Ge", 0.5894, 0.3453, 0.0473], ["Ge", 0.8746, 0.1209, 0.0444], ["Ge", 0.6323, 0.876, 0.0393], ["Ge", 0.8699, 0.6027, 0.0413], ["Ge", 0.0317, 0.223, 0.0059], ["Ge", 0.2209, 0.0061, 0.013], ["Ge", 0.0391, 0.6902, 0.0022], ["Ge", 0.2531, 0.4965, 0.0134], ["Ge", 0.3886, 0.2671, 0.9767], ["Ge", 0.7657, 0.9977, 0.9923], ["Ge", 0.5266, 0.7172, 0.0017], ["Ge", 0.7045, 0.4867, 0.0061], ["O", 0.8189, 0.1176, 0.6427], ["O", 0.6458, 0.2933, 0.7983], ["O", 0.0315, 0.0065, 0.6184], ["O", 0.287, 0.7856, 0.4969], ["O", 0.7242, 0.4822, 0.7326], ["O", 0.6221, 0.1266, 0.4702], ["Ta", 0.598, 0.6803, 0.5292], ["O", 0.4851, 0.7913, 0.5371], ["O", 0.6763, 0.6027, 0.6645], ["O", 0.6278, 0.6088, 0.9839], ["Ta", 0.6503, 0.6419, 0.7266], ["O", 0.3897, 0.1093, 0.6701], ["O", 0.9099, 0.3336, 0.5676], ["O", 0.6866, 0.7021, 0.4793], ["O", 0.9633, 0.3452, 0.8379], ["O", 0.0475, 0.4894, 0.902], ["O", 0.6112, 0.809, 0.7321], ["O", 0.4252, 0.8205, 0.8705], ["O", 0.8076, 0.7289, 0.8857], ["Ta", 0.3437, 0.0973, 0.8932], ["O", 0.9914, 0.4372, 0.4944], ["O", 0.4195, 0.3705, 0.8232], ["O", 0.5911, 0.0156, 0.5987], ["O", 0.0773, 0.1814, 0.8804], ["Ta", 0.5085, 0.7342, 0.8326], ["O", 0.4047, 0.1484, 0.8414], ["O", 0.4515, 0.0092, 0.9206], ["Ta", 0.6845, 0.2617, 0.9332], ["O", 0.0113, 0.2991, 0.9581], ["Ta", 0.7824, 0.3025, 0.8356], ["O", 0.068, 0.2547, 0.6505], ["Ta", 0.4935, 0.2293, 0.7977], ["O", 0.0584, 0.4698, 0.6313], ["O", 0.0378, 0.7543, 0.8701], ["Ta", 0.0071, 0.3235, 0.8992], ["O", 0.6571, 0.8451, 0.8231], ["O", 0.3726, 0.8814, 0.6969], ["O", 0.2737, 0.5108, 0.877], ["O", 0.8599, 0.3177, 0.7757], ["O", 0.3271, 0.4807, 0.7556], ["Ta", 0.8733, 0.7487, 0.5896], ["O", 0.7424, 0.3984, 0.961], ["O", 0.1545, 0.2776, 0.732], ["O", 0.0585, 0.1585, 0.7957], ["O", 0.4137, 0.5241, 0.641], ["O", 0.6454, 0.6372, 0.7887], ["Ta", 0.3455, 0.9042, 0.535], ["O", 0.9133, 0.1876, 0.7092], ["Ta", 0.1448, 0.6181, 0.8849], ["Ta", 0.5422, 0.6255, 0.6331], ["Ta", 0.3277, 0.9031, 0.752], ["O", 0.1487, 0.2451, 0.4836], ["O", 0.6473, 0.2593, 0.8755], ["Ta", 0.2984, 0.1771, 0.7111], ["O", 0.9904, 0.414, 0.7226], ["O", 0.9533, 0.9739, 0.8923], ["O", 0.7264, 0.1143, 0.9557], ["O", 0.7977, 0.8589, 0.6301], ["Ta", 0.9182, 0.8218, 0.9124], ["O", 0.3443, 0.4158, 0.9781], ["Ta", 0.9107, 0.4405, 0.6089], ["Ta", 0.0191, 0.0997, 0.6671], ["Ta", 0.9866, 0.068, 0.843], ["Ta", 0.3047, 0.4857, 0.8175], ["O", 0.1546, 0.6226, 0.824], ["O", 0.7674, 0.0002, 0.756], ["O", 0.4272, 0.0069, 0.4994], ["Ta", 0.3472, 0.8498, 0.9244], ["O", 0.8895, 0.6777, 0.8061], ["O", 0.2789, 0.9177, 0.9729], ["O", 0.3678, 0.9349, 0.593], ["Ta", 0.3505, 0.5017, 0.6985], ["Ta", 0.812, 0.3534, 0.7169], ["O", 0.5139, 0.7834, 0.6359], ["O", 0.9814, 0.8277, 0.5588], ["Ta", 0.7512, 0.0054, 0.6062], ["O", 0.2098, 0.8188, 0.7758], ["O", 0.8338, 0.8904, 0.9599], ["O", 0.1603, 0.0719, 0.6934], ["O", 0.5307, 0.2718, 0.9529], ["O", 0.6342, 0.0074, 0.6802], ["O", 0.3628, 0.3795, 0.4704], ["O", 0.8448, 0.0208, 0.56], ["O", 0.0275, 0.7606, 0.7351], ["O", 0.1972, 0.5473, 0.6891], ["O", 0.2414, 0.7233, 0.916], ["O", 0.0107, 0.7294, 0.9492], ["Hf", 0.9898, 0.2655, 0.5123], ["O", 0.9167, 0.9671, 0.6944], ["O", 0.6942, 0.2341, 0.7137], ["O", 0.9954, 0.0573, 0.4954], ["O", 0.7308, 0.7584, 0.5586], ["O", 0.845, 0.2892, 0.8994], ["O", 0.3979, 0.6275, 0.8131], ["O", 0.8397, 0.1357, 0.8347], ["O", 0.966, 0.7186, 0.6434], ["O", 0.8687, 0.5801, 0.5824], ["O", 0.0061, 0.931, 0.8117], ["O", 0.3023, 0.0647, 0.7576], ["O", 0.0581, 0.1674, 0.5606], ["O", 0.6028, 0.646, 0.8678], ["Ta", 0.7569, 0.6329, 0.8371], ["O", 0.2934, 0.3447, 0.68], ["Ta", 0.1165, 0.3907, 0.682], ["O", 0.1512, 0.5887, 0.986], ["O", 0.4558, 0.8597, 0.7864], ["O", 0.7728, 0.4728, 0.8455], ["O", 0.4892, 0.6046, 0.7118], ["O", 0.5903, 0.5819, 0.5793], ["Ta", 0.9254, 0.796, 0.6931], ["Hf", 0.4692, 0.957, 0.644], ["Hf", 0.0499, 0.7625, 0.8007], ["O", 0.1211, 0.6287, 0.4689], ["O", 0.1198, 0.1038, 0.9879], ["O", 0.1629, 0.3922, 0.8062], ["O", 0.5148, 0.5553, 0.4999], ["O", 0.2425, 0.9722, 0.889], ["O", 0.4197, 0.2547, 0.7456], ["O", 0.5504, 0.0731, 0.7808], ["Ta", 0.6266, 0.9263, 0.7739], ["O", 0.8269, 0.3892, 0.657], ["O", 0.8653, 0.8732, 0.4654], ["O", 0.4656, 0.7692, 0.9545], ["O", 0.8036, 0.7152, 0.7165], ["Ta", 0.0318, 0.0095, 0.5553], ["Ta", 0.0408, 0.3121, 0.7794], ["Ta", 0.7636, 0.084, 0.7034], ["O", 0.187, 0.9602, 0.5405], ["O", 0.8302, 0.2475, 0.488], ["O", 0.304, 0.2159, 0.9326]]}, "structure_after_r2scan": {"lattice_angstrom": [[11.361, 0.0, 0.0], [0.0, 11.361, 0.0], [0.0, 0.0, 31.689]], "sites_fractional": [["Ge", 0.9637, 0.982, 0.4445], ["Ge", 0.2549, 0.2848, 0.4448], ["Ge", 0.0249, 0.5169, 0.4473], ["Ge", 0.2243, 0.7298, 0.4475], ["Ge", 0.5102, 0.0363, 0.4478], ["Ge", 0.7329, 0.2213, 0.4449], ["Ge", 0.4691, 0.4833, 0.4514], ["Ge", 0.7687, 0.7707, 0.4397], ["Ge", 0.1256, 0.387, 0.3978], ["Ge", 0.3678, 0.1376, 0.4039], ["Ge", 0.1215, 0.8789, 0.4057], ["Ge", 0.3702, 0.6247, 0.4045], ["Ge", 0.622, 0.3787, 0.4088], ["Ge", 0.8658, 0.1207, 0.3978], ["Ge", 0.6153, 0.8814, 0.4044], ["Ge", 0.8795, 0.6226, 0.4028], ["Ge", 0.9997, 0.2504, 0.3579], ["Ge", 0.2497, 0.0012, 0.3599], ["Ge", 0.0025, 0.7508, 0.3585], ["Ge", 0.2535, 0.5055, 0.3556], ["Ge", 0.5022, 0.2549, 0.3595], ["Ge", 0.7428, 0.9947, 0.356], ["Ge", 0.4971, 0.7494, 0.3595], ["Ge", 0.7481, 0.498, 0.3601], ["Ge", 0.125, 0.125, 0.3137], ["Ge", 0.375, 0.375, 0.3137], ["Ge", 0.125, 0.625, 0.3137], ["Ge", 0.375, 0.875, 0.3137], ["Ge", 0.625, 0.125, 0.3137], ["Ge", 0.875, 0.375, 0.3137], ["Ge", 0.625, 0.625, 0.3137], ["Ge", 0.875, 0.875, 0.3137], ["Ge", 0.0, 0.0, 0.2689], ["Ge", 0.25, 0.25, 0.2689], ["Ge", 0.0, 0.5, 0.2689], ["Ge", 0.25, 0.75, 0.2689], ["Ge", 0.5, 0.0, 0.2689], ["Ge", 0.75, 0.25, 0.2689], ["Ge", 0.5, 0.5, 0.2689], ["Ge", 0.75, 0.75, 0.2689], ["Ge", 0.125, 0.375, 0.2241], ["Ge", 0.375, 0.125, 0.2241], ["Ge", 0.125, 0.875, 0.2241], ["Ge", 0.375, 0.625, 0.2241], ["Ge", 0.625, 0.375, 0.2241], ["Ge", 0.875, 0.125, 0.2241], ["Ge", 0.625, 0.875, 0.2241], ["Ge", 0.875, 0.625, 0.2241], ["Ge", 0.0, 0.25, 0.1793], ["Ge", 0.25, 0.0, 0.1793], ["Ge", 0.0, 0.75, 0.1793], ["Ge", 0.25, 0.5, 0.1793], ["Ge", 0.5, 0.25, 0.1793], ["Ge", 0.75, 0.0, 0.1793], ["Ge", 0.5, 0.75, 0.1793], ["Ge", 0.75, 0.5, 0.1793], ["Ge", 0.125, 0.125, 0.1344], ["Ge", 0.375, 0.375, 0.1344], ["Ge", 0.125, 0.625, 0.1344], ["Ge", 0.375, 0.875, 0.1344], ["Ge", 0.625, 0.125, 0.1344], ["Ge", 0.875, 0.375, 0.1344], ["Ge", 0.625, 0.625, 0.1344], ["Ge", 0.875, 0.875, 0.1344], ["Ge", 0.997, 0.9963, 0.0899], ["Ge", 0.2559, 0.2463, 0.0917], ["Ge", 0.9966, 0.4983, 0.0904], ["Ge", 0.254, 0.7482, 0.0916], ["Ge", 0.506, 0.0018, 0.0854], ["Ge", 0.7472, 0.2515, 0.0883], ["Ge", 0.506, 0.4938, 0.0922], ["Ge", 0.7564, 0.749, 0.0861], ["Ge", 0.1268, 0.3684, 0.0512], ["Ge", 0.3774, 0.1376, 0.0404], ["Ge", 0.1169, 0.8579, 0.0483], ["Ge", 0.3846, 0.6238, 0.0499], ["Ge", 0.5903, 0.3452, 0.0456], ["Ge", 0.8762, 0.1223, 0.043], ["Ge", 0.6332, 0.8779, 0.0383], ["Ge", 0.871, 0.606, 0.04], ["Ge", 0.0344, 0.2249, 0.0049], ["Ge", 0.2233, 0.008, 0.0116], ["Ge", 0.041, 0.6953, 0.0018], ["Ge", 0.252, 0.498, 0.012], ["Ge", 0.3907, 0.2706, 0.9751], ["Ge", 0.7674, 0.9996, 0.9906], ["Ge", 0.5273, 0.7172, 0.0024], ["Ge", 0.706, 0.4889, 0.0062], ["O", 0.831, 0.1124, 0.6397], ["O", 0.6515, 0.2892, 0.796], ["O", 0.0449, 0.0022, 0.616], ["O", 0.2883, 0.7841, 0.4945], ["O", 0.7277, 0.4828, 0.7282], ["O", 0.6237, 0.1267, 0.4676], ["Ta", 0.6001, 0.6784, 0.528], ["O", 0.4897, 0.7935, 0.5335], ["O", 0.69, 0.6154, 0.66], ["O", 0.6254, 0.6082, 0.9834], ["Ta", 0.661, 0.6442, 0.7221], ["O", 0.3968, 0.1142, 0.6668], ["O", 0.9129, 0.334, 0.5648], ["O", 0.702, 0.6932, 0.4815], ["O", 0.9714, 0.3441, 0.8349], ["O", 0.0511, 0.4917, 0.8987], ["O", 0.6165, 0.8111, 0.7282], ["O", 0.4352, 0.8237, 0.8698], ["O", 0.8148, 0.7271, 0.8825], ["Ta", 0.3528, 0.0979, 0.8918], ["O", 0.994, 0.435, 0.4922], ["O", 0.42, 0.3687, 0.8179], ["O", 0.5925, 0.0192, 0.5951], ["O", 0.0842, 0.1822, 0.8774], ["Ta", 0.5146, 0.7381, 0.831], ["O", 0.423, 0.1461, 0.8405], ["O", 0.4555, 0.0077, 0.9211], ["Ta", 0.6871, 0.2668, 0.9319], ["O", 0.0195, 0.2983, 0.9555], ["Ta", 0.7897, 0.303, 0.8337], ["O", 0.0766, 0.2526, 0.6469], ["Ta", 0.4994, 0.2276, 0.7947], ["O", 0.0595, 0.468, 0.6278], ["O", 0.0417, 0.7538, 0.8669], ["Ta", 0.014, 0.3254, 0.8973], ["O", 0.6654, 0.8455, 0.8201], ["O", 0.3775, 0.8846, 0.6936], ["O", 0.2755, 0.5078, 0.8719], ["O", 0.8644, 0.3204, 0.7726], ["O", 0.3413, 0.4947, 0.751], ["Ta", 0.876, 0.7481, 0.5876], ["O", 0.7441, 0.4015, 0.96], ["O", 0.1598, 0.2798, 0.7278], ["O", 0.0664, 0.1606, 0.7923], ["O", 0.4075, 0.5373, 0.6355], ["O", 0.6529, 0.6394, 0.7845], ["Ta", 0.3479, 0.903, 0.531], ["O", 0.9199, 0.1903, 0.7056], ["Ta", 0.1499, 0.6192, 0.8807], ["Ta", 0.5454, 0.6323, 0.6325], ["Ta", 0.3358, 0.9048, 0.7488], ["O", 0.1508, 0.2394, 0.4816], ["O", 0.6566, 0.2643, 0.8733], ["Ta", 0.304, 0.1779, 0.7084], ["O", 0.9929, 0.4136, 0.718], ["O", 0.9577, 0.9742, 0.8887], ["O", 0.7281, 0.1207, 0.9552], ["O", 0.8086, 0.856, 0.6313], ["Ta", 0.9212, 0.8237, 0.9102], ["O", 0.3385, 0.417, 0.975], ["Ta", 0.9109, 0.4412, 0.6054], ["Ta", 0.0285, 0.0973, 0.6632], ["Ta", 0.9953, 0.07, 0.8404], ["Ta", 0.3097, 0.4884, 0.8126], ["O", 0.1618, 0.627, 0.8197], ["O", 0.7746, 0.9985, 0.7525], ["O", 0.427, 0.006, 0.4955], ["Ta", 0.3505, 0.8506, 0.9234], ["O", 0.8961, 0.6817, 0.8021], ["O", 0.2718, 0.9204, 0.9689], ["O", 0.3682, 0.9341, 0.5899], ["Ta", 0.3549, 0.5009, 0.6927], ["Ta", 0.8159, 0.3529, 0.7131], ["O", 0.5199, 0.79, 0.6328], ["O", 0.9859, 0.8244, 0.5565], ["Ta", 0.7511, 0.999, 0.6061], ["O", 0.2167, 0.8205, 0.7713], ["O", 0.8298, 0.8951, 0.9552], ["O", 0.1691, 0.0711, 0.6907], ["O", 0.5307, 0.2757, 0.949], ["O", 0.6493, 0.0068, 0.6738], ["O", 0.3638, 0.3777, 0.4692], ["O", 0.847, 0.0139, 0.5606], ["O", 0.0345, 0.7607, 0.7314], ["O", 0.2003, 0.5456, 0.6864], ["O", 0.2471, 0.7228, 0.9118], ["O", 0.0142, 0.74, 0.9487], ["Hf", 0.9921, 0.264, 0.5091], ["O", 0.9293, 0.9688, 0.6928], ["O", 0.7002, 0.2322, 0.7103], ["O", 0.9949, 0.0528, 0.4932], ["O", 0.7302, 0.7661, 0.5599], ["O", 0.8515, 0.2959, 0.8972], ["O", 0.4044, 0.6301, 0.8126], ["O", 0.8474, 0.1367, 0.8314], ["O", 0.973, 0.7128, 0.6408], ["O", 0.8701, 0.5807, 0.5784], ["O", 0.0182, 0.9336, 0.8088], ["O", 0.3101, 0.0669, 0.7551], ["O", 0.0552, 0.1643, 0.5586], ["O", 0.6108, 0.6467, 0.8643], ["Ta", 0.7636, 0.635, 0.8329], ["O", 0.2999, 0.3452, 0.6758], ["Ta", 0.1201, 0.3909, 0.6781], ["O", 0.1511, 0.5927, 0.9849], ["O", 0.463, 0.8585, 0.7836], ["O", 0.7806, 0.4743, 0.8403], ["O", 0.5023, 0.6042, 0.7024], ["O", 0.593, 0.5836, 0.5787], ["Ta", 0.9332, 0.7969, 0.6891], ["Hf", 0.4698, 0.9622, 0.6389], ["Hf", 0.0568, 0.7646, 0.7972], ["O", 0.1212, 0.6274, 0.4671], ["O", 0.1214, 0.1055, 0.9871], ["O", 0.1667, 0.3999, 0.7994], ["O", 0.5142, 0.5585, 0.4978], ["O", 0.2514, 0.9743, 0.8849], ["O", 0.4257, 0.2565, 0.7423], ["O", 0.5544, 0.0721, 0.7748], ["Ta", 0.6334, 0.9258, 0.7706], ["O", 0.8264, 0.3892, 0.6535], ["O", 0.8678, 0.8706, 0.4638], ["O", 0.4623, 0.7683, 0.9551], ["O", 0.8126, 0.7187, 0.7152], ["Ta", 0.0337, 0.0066, 0.5518], ["Ta", 0.0436, 0.3131, 0.7758], ["Ta", 0.7749, 0.0839, 0.7003], ["O", 0.1896, 0.9616, 0.5371], ["O", 0.8329, 0.2466, 0.4853], ["O", 0.3068, 0.2131, 0.9315]]}, "definitions": "The barrier for holes is the channel's valence edge less the insulator's, and that for electrons is the insulator's conduction edge less the channel's. By our own rule, the glass's valence edge passes over one filled level for every 20 anions, which in oxides usually puts it 0.2 to 0.7 eV under the highest, and with nitrogen can put it further. Its conduction edge passes over up to as many empty levels that are spread over fewer than ten atoms.", "run_times": ["r²SCAN and HSE06 on the channel's crystal in our DFT code (8 atoms): 44 s on 16 vCPUs (Intel Xeon).", "melt, quench and vibrations of the glass with PET-MAD, 6 runs (100 atoms): 1,590 to 1,985 s each on 4 vCPUs (AMD EPYC).", "r²SCAN relaxation of the glass in our DFT code, 6 runs (100 atoms): 165 to 435 s each on 16 vCPUs (AMD EPYC, Intel Xeon).", "levels of the glass in our DFT code, once with HSE06 and twice with dielectric-dependent PBE0, 6 runs (100 atoms): 236 to 501 s each on 16 vCPUs (AMD EPYC).", "melt and quench of the insulator on the channel with PET-MAD, 10 runs (218 atoms): 527 to 1,132 s each on 16 vCPUs (AMD EPYC, Intel Xeon).", "r²SCAN relaxation of the stack in our DFT code, 10 runs (218 atoms): 259 to 676 s each on 16 vCPUs (AMD EPYC, Intel Xeon)."]}